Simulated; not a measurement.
{"formula": "ZrNbN", "space_group": "P4/nmm", "property": "band gap", "method": {"name": "HSE06, without phonons or spin–orbit coupling", "program": "dft", "known_error": "In our tests HSE06 closed several narrow gaps, of up to 0.3 eV, and an optical one of 0.75 eV. A zero can also be false where the real crystal has a lower symmetry."}, "notes": ["The calculation keeps the crystal's symmetry, so it could miss a gap that needs orbitals or charges to order, or atoms to pair."], "values": {"band_gap_eV": 0.0}, "structure": {"origin_choice": 2, "cell": {"a": 3.325, "c": 7.849}, "sites": [["Zr", "2c", 0.25, 0.25, 0.1444], ["Nb", "2c", 0.25, 0.25, 0.5866], ["N", "2c", 0.25, 0.25, 0.8619]], "relaxed_in": "r²SCAN", "starting_structure": "a calculated one, made by putting other elements into a structure from the Materials Project or the Crystallography Open Database and relaxing it with the learned potential PET-OMat"}, "ground_state": {"method": "r²SCAN", "program": "dft", "energy_above_hull_meV_per_atom": 42, "band_gap_eV": 0.0, "magnetic_order": "none"}, "run_times": {"this_property": ["HSE06 single point with band energies (6 atoms, 216 k-points, bands at 9 k-points): 62 s on 16 vCPUs (AMD EPYC).", "HSE06 single point (6 atoms, 216 k-points): 14 s on 16 vCPUs (AMD EPYC).", "Together these used 20 vCPU-minutes."]}}